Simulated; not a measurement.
{"formula": "MnPd2Cu", "space_group": "I4/mmm", "property": "electric field gradients and quadrupole couplings", "method": {"name": "r²SCAN", "program": "our DFT code", "known_error": "In our tests on 74 crystals, none a known magnet or with a U, 83 quadrupole couplings lay typically 10% from the measured ones, but small ones can be far off, and in four salts with nearly degenerate d orbitals Fe's Mössbauer splittings were mostly 1.6 to 3 times too large."}, "notes": ["The gradients are for atoms at rest. Vzz is the tensor's principal value of largest size. A coupling is the size of eQVzz/h, for the isotope's tabulated quadrupole moment Q (Stone, IAEA, INDC(NDS)-0833, 2021).", "The gradient at Pd is what is left of large parts that cancel. In our repeats of gradients over 0.3 × 10²¹ V/m² that passed our other checks, our DFT code's and VASP's sizes differed by over a quarter at 3 of 36 sites of Pd and 12 of 55 of Pt.", "The gradients are those of the magnetic state, whose order, uneven filling of the orbitals or slight distortion can give a site a gradient or an asymmetry that the structure's symmetry forbids. Where it makes a site's atoms differ, the largest is given. An NQR line leaves out the hyperfine field of that order, which would split it.", "The remaining notes are on the crystal's structure and ground state.", "r²SCAN can give a metal moments that are too large, or that the real one lacks, and can choose the wrong order."], "caution": "Some of these results are doubtful; see the notes after them.", "values": {"sites": {"Mn": {"Vzz_1e21_V_per_m2": -1.16, "asymmetry": 0.0, "isotope": "55Mn", "quadrupole_coupling_size_MHz": 9.26, "highest_NQR_line_MHz": 2.78}, "Pd": {"Vzz_1e21_V_per_m2": 5.24, "asymmetry": 0.0, "isotope": "105Pd", "quadrupole_coupling_size_MHz": 83.6, "highest_NQR_line_MHz": 25.1}, "Cu": {"Vzz_1e21_V_per_m2": -1.8, "asymmetry": 0.0, "Vzz_axis": "along c", "isotope": "63Cu", "quadrupole_coupling_size_MHz": 9.6, "highest_NQR_line_MHz": 4.8}}}, "structure": {"cell": {"a": 4.023, "c": 6.946}, "sites": [["Mn", "2a", 0, 0, 0], ["Pd", "4d", 0, 0.5, 0.25], ["Cu", "2b", 0, 0, 0.5]], "relaxed_in": "r²SCAN", "starting_structure": "a calculated one from the Alexandria database"}, "ground_state": {"method": "r²SCAN", "program": "our DFT code", "energy_above_hull_meV_per_atom": 11, "magnetic_order": "antiferromagnetic"}, "notes_on_the_results": {"notes": ["By Löwdin's projections, Cu's d orbitals hold 9.79 electrons, and dxy + dx²−y² − (dxz + dyz)/2 − dz² is −0.01, with z along the axis of Vzz. These counts move charge from anions to cations, so they compare only between sites with like neighbours, and to about 0.03 electron. A positive imbalance makes Vzz more positive, but uneven p orbitals, which aren't counted, often outweigh it.", "At Mn and Pd, a coarser mesh of k-points may change the gradient by up to a quarter, or by 0.04 × 10²¹ V/m² where it is small.", "The remaining notes are on the crystal's structure and ground state.", "The crystal lies 11 meV per atom above another structure of this formula, one from OQMD in space group P4/mmm."]}, "run_times": {"this_property": ["Our DFT code, r²SCAN single point with electric field gradients, 2 runs (8 atoms, spin-polarised): 20 s (1,690 k-points) and 24 s (3,468 k-points) on 16 vCPUs (AMD EPYC).", "Our DFT code, r²SCAN single point (8 atoms, 720 k-points, spin-polarised): 37 s on 4 vCPUs (Intel Xeon).", "Together these used 14 vCPU-minutes."]}}